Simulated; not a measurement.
{"formula": "FeIn2TeO8", "space_group": "Cmmm", "property": "relaxed structure and formation energy", "method": {"name": "r²SCAN+U (U = 2.5 eV on Fe)", "program": "dft", "known_error": "On oxides and halides with a U in our tests, it missed measured formation enthalpies by 0.03 eV per atom and volumes by 1% on average. Its competing phases and elements may have used any of our builds. Put on one zero, their energies agreed within 0.13 meV per atom in nine of ten, but about one magnetic run in fifty ended in another state."}, "notes": ["A learned potential took the relaxation's first steps, and DFT finished it. No distortion of lower symmetry was looked for, except any that an order of spins or orbitals brings, so the crystal may be unstable against one.", "The values with spin–orbit coupling rest on a further run, with no atom moved and the spins started along c. All the others leave it out.", "The hull is built from a list of measured and predicted phases of these elements, in the same method. Most of those were relaxed by a learned potential and then loosely by DFT, which in a few left the potential's cell as it was.", "The energies of the metals with a U, and of O₂, F₂ and Cl₂, each have a shift that is fitted to measured formation enthalpies.", "The states at the Fermi level are averaged over about 0.1 eV.", "A label such as O1 counts that element's sites, in the structure's order.", "Our list of phases has no other structure of this formula, so none was compared.", "r²SCAN+U can choose the wrong magnetic order, or give one to a crystal that really has none."], "caution": "Some of these results are doubtful; see the notes after them.", "values": {"formation_energy_eV_per_atom": -1.491, "energy_above_hull_meV_per_atom": 124, "band_gap_eV": 0.0, "states_at_fermi_level_per_eV_per_atom": 0.11, "unenhanced_sommerfeld_coefficient_mJ_per_K2_per_mol_of_atoms": 0.26, "density_g_per_cm3": 6.34, "volume_Å3_per_atom": 11.81, "magnetic_order": "antiferromagnetic", "kind_of_order_is_decided_in_this_method": true, "net_moment_μB_per_formula_unit": 0.0, "formation_energy_with_spin_orbit_eV_per_atom": -1.484, "band_gap_with_spin_orbit_eV": 0.0, "states_at_fermi_level_with_spin_orbit_per_eV_per_atom": 0.11, "dimensions_of_bonding": 3, "is_polar": false, "nearest_neighbours_Å": {"Fe–O": 1.83, "Te–O": 1.9, "In–O": 2.11}, "neighbours": {"Fe": "6 O (2 at 1.83 and 4 at 2.08 Å, the nearest two 180° apart) [FeO₆ octahedron, uneven bonds, angles 74 to 106°]", "In": "6 O (2 at 2.11, 2 at 2.12 and 2 at 2.19 Å) [InO₆ octahedron, angles 81 to 97°]", "Te": "6 O (2 at 1.90 and 4 at 1.95 Å) [TeO₆ octahedron, angles 79 to 101°]", "O1": "1 Fe at 1.83 Å and 2 In at 2.12 Å", "O2": "1 Te at 1.90 Å and 2 In at 2.11 Å", "O3": "1 Te at 1.95 Å, 1 Fe at 2.08 Å and 1 In at 2.19 Å"}, "shortest_distances_of_other_pairs_Å": {"In–In": 3.12, "Fe–In": 3.61}, "lowest_mixture_of_other_formulas": [{"formula": "In2TeO6", "space_group": "P321", "share_of_atoms": 0.75, "formation_energy_eV_per_atom": -1.68, "structure_is_from": "the Materials Project"}, {"formula": "Fe2O3", "space_group": "R-3c", "share_of_atoms": 0.208, "formation_energy_eV_per_atom": -1.703, "structure_is_from": "the Materials Project"}, {"formula": "O2", "share_of_atoms": 0.042}], "energy_above_that_mixture_meV_per_atom": 124}, "structure": {"cell": {"a": 6.522, "b": 6.863, "c": 6.331}, "sites": [["Fe", "2a", 0, 0, 0], ["In", "4l", 0, 0.5, 0.2462], ["Te", "2d", 0, 0, 0.5], ["O", "4g", 0.2806, 0, 0], ["O", "4h", 0.2909, 0, 0.5], ["O", "8n", 0, 0.1815, 0.2627]], "relaxed_in": "r²SCAN+U (U = 2.5 eV on Fe)", "before_relaxation": {"source": "a calculated one from the Alexandria database", "space_group": "Cmmm", "cell": {"a": 6.667, "b": 7.003, "c": 6.422}, "sites": [["Fe", "2a", 0, 0, 0], ["In", "4l", 0, 0.5, 0.2458], ["Te", "2d", 0, 0, 0.5], ["O", "4g", 0.2875, 0, 0], ["O", "4h", 0.2909, 0, 0.5], ["O", "8n", 0, 0.1805, 0.2648]]}}, "notes_on_the_results": {"notes": ["Through its 6 O, Fe shares edges with 2 Te, and corners with 8 In. Through its 6 O, In shares edges with 2 In, and corners with 4 Fe and 4 Te. Through its 6 O, Te shares edges with 2 Fe, and corners with 8 In.", "The formation energy is relative to Fe's fitted energy, tetragonal In, trigonal Te and O₂'s fitted energy.", "Occupations of the d shells' natural orbitals, out of 1 for each spin, with U = 2.5 eV on Fe: Fe, majority 0.99 × 4, 0.74 and minority 0.35, 0.29, 0.21, 0.15, 0.04.", "The electrons with a U may settle in several states, and this is the lowest that a search found in this cell.", "Its Fermi level lies about 1.1 eV below a gap of about 0.9 eV, with 2 holes between them for every 24 atoms.", "The crystal comes out as a metal with its U, which suits insulators: a U favours moments, and an order of charges or orbitals that would open a gap can be missed."]}, "run_times": {"relaxation_and_ground_state": ["The learned potential PET-OMat, first guess at the structure, which DFT may not use (12 atoms): 10 s on 4 vCPUs (AMD EPYC).", "r²SCAN+U single point, 14 runs: from 10 s (12 atoms, 72 k-points, spin-polarised) to 23 s (12 atoms, 256 k-points, spin-polarised, light settings) on 4 vCPUs (AMD EPYC), summing to 3.3 min.", "r²SCAN+U single point, 9 runs (spin-polarised): from 11 s (24 atoms, 96 k-points, light settings) to 43 s (24 atoms, 384 k-points) on 16 vCPUs (AMD EPYC), summing to 2.9 min.", "r²SCAN+U search for the lowest filling of the orbitals, 3 runs (spin-polarised, light settings): from 7 s (12 atoms, 3×3×3 k-mesh) to 13 s (24 atoms, 16 k-points) on 4 vCPUs (AMD EPYC), summing to 29 s.", "r²SCAN+U relaxation, 4 runs (spin-polarised): from 12 s (12 atoms, 144 k-points, 6 steps) to 23 s (24 atoms, 128 k-points, 4 steps) on 16 vCPUs (AMD EPYC), summing to 78 s.", "r²SCAN+U single point with band energies (24 atoms, 384 k-points, bands at 166 k-points, spin-polarised): 43 s on 16 vCPUs (AMD EPYC).", "r²SCAN+U single point with density of states (24 atoms, 72 k-points, 576-point k-mesh for the density of states, spin-polarised): 29 s on 16 vCPUs (AMD EPYC).", "r²SCAN+U+SOC single point with density of states (24 atoms, 72 k-points, 576-point k-mesh for the density of states): 9.1 min on 16 vCPUs (AMD EPYC).", "Together these used 4.1 vCPU-hours."]}}